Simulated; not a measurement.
{"formula": "Hf3TiO8", "space_group": "P-1", "property": "point defect", "of": {"defect": "interstitial Hf"}, "method": {"name": "HSE06 supercell at one k-point, with the atoms relaxed from where r²SCAN left them after a search in PBEsol, and corrected for its size, with r²SCAN's changes of energy in a larger supercell of 192 atoms", "program": "VASP 6.6.1, with our DFT code for the band gap and the permittivities, and pydefect 0.10.1 for the correction", "known_error": "This sort of defect wasn't checked systematically, but donors' levels deeper than 0.1 eV were 0.3 eV from measured ones on average, and anion vacancies' 0.5 eV; those tests had no larger supercell and no relaxation in the hybrid."}, "notes": ["Charges from +4 to 0 were calculated, in a supercell of 96 atoms whose images lie 10.5 Å apart. There, at one mean-value k-point, away from Γ, VASP relaxed 82 defect structures with PBEsol, and then, with r²SCAN, the best at each charge that the defect held. A relaxation stops, often at its first step in the second functional, once it is predicted to gain under 4 meV more in the first or 8 meV in the second, and that gain is counted. One that runs out of steps may have up to 50 meV left. The size correction (after Kumagai and Oba) uses a static permittivity of 18 to 30 by axis.", "Only its likeliest places were calculated, so a lower one may have been missed.", "The remaining notes are on the crystal's structure and ground state.", "In a wide-gap oxide of Ti, V, Nb, Ta, Mo or W, the gap in r²SCAN is typically 0 to 15% below the measured edge of absorption, by our tests."], "caution": "Some of these results are doubtful; see the notes after them.", "values": {"stable_charges": null, "transition_levels": null}, "structure": {"cell": {"a": 5.044, "b": 5.26, "c": 10.203, "alpha": 90.66, "beta": 90.83, "gamma": 99.17}, "sites": [["Hf", "2i", 0.2154, 0.2859, 0.4804], ["Hf", "2i", 0.2183, 0.2916, 0.9786], ["Hf", "2i", 0.2201, 0.794, 0.7704], ["Ti", "2i", 0.2484, 0.7938, 0.2731], ["O", "2i", 0.0391, 0.0346, 0.6243], ["O", "2i", 0.0505, 0.0217, 0.1219], ["O", "2i", 0.0613, 0.533, 0.6248], ["O", "2i", 0.0633, 0.5293, 0.1342], ["O", "2i", 0.4273, 0.6471, 0.407], ["O", "2i", 0.426, 0.6567, 0.9168], ["O", "2i", 0.4337, 0.137, 0.3383], ["O", "2i", 0.4449, 0.16, 0.8323]], "relaxed_in": "r²SCAN", "starting_structure": "an ordered model of a disordered alloy, made by putting other elements into a structure from the Materials Project or the Crystallography Open Database and relaxing it with the learned potential PET-OMat"}, "ground_state": {"method": "r²SCAN", "program": "our DFT code", "energy_above_hull_meV_per_atom": 27, "magnetic_order": "none"}, "notes_on_the_results": {"notes": ["VASP then relaxed the perfect cell and six of the defect's structures in HSE06, on the same lattice. The perfect cell's atoms moved by up to 0.02 Å, which gained 0.06 eV, and the defect's structures were given the same moves beforehand. The valence-band top is the perfect cell's highest level, moved by r²SCAN's step from its k-point to the true top. The gap of 4.67 eV is HSE06's by our DFT code on r²SCAN's structure, plus the 0.08 eV by which relaxing widened it at the cell's k-point. These values leave out spin–orbit coupling, which hardly changes the ground state's gap.", "With r²SCAN, VASP also relaxed the states that are stable or nearly so in a larger supercell, of 192 atoms whose images lie 13.4 Å apart, and corrected them likewise. That changed their energies by +0.26 eV at +4, +0.20 eV at +3, +0.04 eV at +2 and −0.01 eV at +1. HSE06 wasn't run in that cell, and its energies at those charges are given the same changes. A still larger cell might move a level by up to as much again, either way.", "Its levels in HSE06 aren't settled, since not every run finished soundly.", "Counting from the valence-band top, the study from r²SCAN's energies, in HSE06's gap of 4.59 eV on r²SCAN's structure, has (+4/+3) at 1.80 eV; (+3/+2) at 3.29 eV; (+2/+1) at 4.11 eV; (+1/0) not settled.", "These further numbers aren't settled. By HSE06's own states, at +4, +3, +2, +1 and 0, (+4/+3) lies 1.74 eV above the valence-band top, and (+3/+1) lies 1.34 eV below the conduction-band bottom."]}, "run_times": {"this_property": ["Our DFT code, r²SCAN single point (24 atoms, 40 k-points): 21 s on 4 vCPUs (Intel Xeon 6975P-C).", "Our DFT code, HSE06 single point with band energies (24 atoms, 18 k-points, bands at 7 k-points): 2.8 min on 16 vCPUs (AMD EPYC).", "Our DFT code, r²SCAN single point with band energies (24 atoms, 72 k-points, bands at 4 k-points): 32 s on 4 vCPUs (Intel Xeon 6975P-C).", "Our DFT code, r²SCAN DFPT Γ-point phonons, permittivity and Born charges with their ground state (24 atoms, 40 k-points, further k-points of its own for the field's response): 3.3 min on 16 vCPUs (Intel Xeon).", "pydefect, finite-size charge corrections, 71 runs: 2 to 4 s each on 4 vCPUs, summing to 2.8 min.", "Its runs, timed or not, include those on the perfect crystal, and the semilocal search for the defect's structures."]}}